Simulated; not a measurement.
{"formula": "BaCu2SiSe3S", "space_group": "P1", "property": "effective masses", "method": {"name": "r²SCAN+rVV10 without spin–orbit coupling or phonons, as the bare bands' conductivity masses, averaged over each edge's carriers at 300 K", "program": "The DFT code and BoltzTraP2 26.3.1", "known_error": "In our tests against HSE06 with spin–orbit coupling, r²SCAN's mean masses were 8% off for the electrons of 12 semiconductors and 13% off for the holes of nine, which were mostly too light."}, "notes": ["A carrier's mass is the harmonic mean over directions.", "The distance to the next band is the least at one k-point, among the states within 0.1 eV of the edge.", "Coordinates of k are in the reciprocal axes of the conventional cell.", "The remaining notes are on the crystal's structure and ground state.", "r²SCAN+rVV10 puts Cu's and Ag's filled d levels too high, so such a compound's gap is typically 0.6 to 1.1 eV too narrow, and can close."], "caution": "The crystal's structure or ground state is in some doubt; see the notes after the results.", "values": {"electron_mass_mₑ": 0.44, "electron_masses_by_direction_mₑ": {"at 15° from [01−1]": 0.36, "at 16° from a": 0.48, "at 9° from [1−1−1]": 0.54}, "electron_density_of_states_mass_mₑ": 0.44, "effective_density_of_conduction_states_at_300_K_per_cm3": 7.4e+18, "conduction_bottom_at": "zone-boundary point k = (0, 0.5, −0.5)", "distance_to_the_next_conduction_band_eV": 1.12, "hole_mass_mₑ": 0.95, "hole_masses_by_direction_mₑ": {"at 15° from the normal to the ac plane": 0.53, "at 7° from [101]": 1.6, "at 16° from [10−1]": 1.6}, "hole_density_of_states_mass_mₑ": 1.1, "effective_density_of_valence_states_at_300_K_per_cm3": 2.8e+19, "valence_top_at": "zone-boundary point k = (0, 0.5, −0.5)", "distance_to_the_next_valence_band_eV": 0.67}, "structure": {"cell": {"a": 6.351, "b": 6.191, "c": 6.464, "alpha": 78.85, "beta": 61.42, "gamma": 59.36}, "sites": [["Ba", "1a", 0, 0, 0], ["Cu", "1a", 0.4793, 0.2939, 0.5899], ["Cu", "1a", 0.3563, 0.7607, 0.3966], ["Si", "1a", -0.0136, 0.5081, 0.516], ["Se", "1a", 0.3698, 0.4806, 0.1876], ["Se", "1a", 0.5993, 0.852, 0.513], ["Se", "1a", 0.9336, 0.1719, 0.5038], ["S", "1a", 0.0267, 0.5196, 0.8213]], "relaxed_in": "r²SCAN+rVV10", "starting_structure": "a calculated one from the Open Quantum Materials Database"}, "ground_state": {"method": "r²SCAN+rVV10", "program": "dft", "energy_above_hull_meV_per_atom": 51, "magnetic_order": "none"}, "notes_on_the_results": {"notes": ["The remaining notes are on the crystal's structure and ground state.", "The crystal's relaxation moved far from the starting structure."]}, "run_times": {"this_property": ["r²SCAN+rVV10 single point with band energies, 5 runs (8 atoms, 4×4×4 k-mesh): from 16 s to 22 s (both of those: bands at 320 k-points) on 16 vCPUs (AMD EPYC), summing to 92 s.", "BoltzTraP2, band interpolation and Boltzmann transport (8 atoms, 2 bands, 675 irreducible k-points): 11 s on 4 vCPUs (AMD EPYC).", "Together these used 25 vCPU-minutes."]}}